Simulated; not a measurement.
{"series": "Exchange of NMe2 in M(NMe2)4 with HF, in the gas", "what_changes": "the central atom, M", "about": "These values are gathered from the members' own records, and the series may have further members that aren't given here. A pair of members is compared in the methods that have both. The methods disagree on it if two put it in opposite orders, each by more than any stated margin, and it's otherwise too close to tell if one is within that margin. Signs are counted likewise. A percentage is null where the mean size is within the margin. Agreement between methods doesn't show that they're right.", "quantities": [{"quantity": "the reaction's enthalpy at 298 K, in kJ/mol", "methods_and_checks": ["Single points, in Gaussian bases, on PBE0-D3(BJ) structures, with shared vibrational and spin–orbit terms. CCSD(T) is in a triple-zeta basis, with MP2's correction to quadruple zeta. A member may never have been made. The check that follows covers only the members that are marked as within it. On 30 measured exchange enthalpies (nearly all the mean, per ligand, of replacing all of a centre's halides, methyls or hydrides with HF or water), ωB97M-V is off by a mean of 5 kJ/mol (11%), and passes the marks that were set beforehand."], "members": [{"member": "Ti(NMe2)4", "ωB97M-V": -113.5, "PBE0-D3(BJ)": -108.1, "r²SCAN-D4": -117.7, "ωB97M(2)": -109.9, "CCSD(T)": -99.1}, {"member": "Zr(NMe2)4", "ωB97M-V": -122.8, "PBE0-D3(BJ)": -116.3, "r²SCAN-D4": -124.7, "ωB97M(2)": -120.1, "CCSD(T)": -111.7}, {"member": "Hf(NMe2)4", "ωB97M-V": -117.0, "PBE0-D3(BJ)": -112.5, "r²SCAN-D4": -122.2, "ωB97M(2)": -112.8, "CCSD(T)": -114.2}, {"member": "V(NMe2)4", "ωB97M-V": -79.3, "PBE0-D3(BJ)": -74.4, "r²SCAN-D4": -81.9, "ωB97M(2)": -71.9}, {"member": "Mo(NMe2)4", "ωB97M-V": -51.0, "PBE0-D3(BJ)": -41.4, "r²SCAN-D4": -50.4, "ωB97M(2)": -44.4, "CCSD(T)": -35.0}, {"member": "Si(NMe2)4", "ωB97M-V": -90.3, "PBE0-D3(BJ)": -86.7, "r²SCAN-D4": -97.4, "ωB97M(2)": -89.6, "CCSD(T)": -89.3}, {"member": "Ge(NMe2)4", "ωB97M-V": -59.2, "PBE0-D3(BJ)": -58.0, "r²SCAN-D4": -67.0, "ωB97M(2)": -58.2, "CCSD(T)": -51.2}, {"member": "Sn(NMe2)4", "ωB97M-V": -65.3, "PBE0-D3(BJ)": -63.4, "r²SCAN-D4": -73.6, "ωB97M(2)": -63.8, "CCSD(T)": -55.3}], "agreement": {"margin": 4.0, "all methods": {"on_each_member's_sign": {"agree": 8, "disagree": 0}, "on_each_pair's_order": {"agree": 26, "disagree": 0, "too_close_to_tell": 2}}, "PBE0-D3(BJ) against ωB97M-V": {"on_each_member's_sign": {"agree": 8, "disagree": 0}, "on_each_pair's_order": {"agree": 26, "disagree": 0, "too_close_to_tell": 2}, "mean_difference": 4.7, "mean_absolute_difference_as_percent_of_the_mean_size": 5.4, "mean_absolute_difference_in_changes_between_members_as_percent_of_their_mean_size": 9.2}, "r²SCAN-D4 against ωB97M-V": {"on_each_member's_sign": {"agree": 8, "disagree": 0}, "on_each_pair's_order": {"agree": 26, "disagree": 0, "too_close_to_tell": 2}, "mean_difference": -4.56, "mean_absolute_difference_as_percent_of_the_mean_size": 5.4, "mean_absolute_difference_in_changes_between_members_as_percent_of_their_mean_size": 11.2}, "ωB97M(2) against ωB97M-V": {"on_each_member's_sign": {"agree": 8, "disagree": 0}, "on_each_pair's_order": {"agree": 27, "disagree": 0, "too_close_to_tell": 1}, "mean_difference": 3.46, "mean_absolute_difference_as_percent_of_the_mean_size": 4.0, "mean_absolute_difference_in_changes_between_members_as_percent_of_their_mean_size": 8.9}, "CCSD(T) against ωB97M-V": {"on_each_member's_sign": {"agree": 7, "disagree": 0}, "on_each_pair's_order": {"agree": 19, "disagree": 0, "too_close_to_tell": 2}, "mean_difference": 9.04, "mean_absolute_difference_as_percent_of_the_mean_size": 10.2, "mean_absolute_difference_in_changes_between_members_as_percent_of_their_mean_size": 18.8}}}, {"quantity": "the saddle point's enthalpy over the separate reactants at 298 K, in kJ/mol", "methods_and_checks": ["Single points, in Gaussian bases, on PBE0-D3(BJ) structures, with shared vibrational and spin–orbit terms. CCSD(T) is in a triple-zeta basis, with MP2's correction to quadruple zeta. A member may never have been made. The check that follows covers only the members that are marked as within it. A check on 9 measured activation energies (of β-hydride elimination from alkyls of B, Al and Ga, and of the decay of SiH4, Si2H6 and GeH4) missed its marks, as only 5 gave a saddle in PBE0. With ωB97M-V added for such saddles, 9 of the same cases give one, and ωB97M-V is off by a mean of 10 kJ/mol (6.3%), and most on Si2H6, whose saddle lies under its products. Its changes between like molecules are 83% off, and too few are clear for a verdict. Any complex of the two reactants isn't calculated here. Where a Lewis acid meets a base such as NH3 or H2O, the barrier from their complex can be higher by 100 kJ/mol or more."], "members": [{"member": "Ti(NMe2)4", "note": "The saddle lies below the separate reactants, which first bind to each other.", "ωB97M-V": -38.9, "PBE0-D3(BJ)": -43.6, "r²SCAN-D4": -51.8, "ωB97M(2)": -40.3, "CCSD(T)": -36.3}, {"member": "Zr(NMe2)4", "note": "The saddle lies below the separate reactants, which first bind to each other.", "ωB97M-V": -50.7, "PBE0-D3(BJ)": -55.0, "r²SCAN-D4": -61.1, "ωB97M(2)": -49.3, "CCSD(T)": -48.0}, {"member": "V(NMe2)4", "note": "The saddle lies below the separate reactants, which first bind to each other.", "ωB97M-V": -34.1, "PBE0-D3(BJ)": -38.3, "r²SCAN-D4": -46.9, "ωB97M(2)": -36.1}, {"member": "Mo(NMe2)4", "note": "PBE0-D3(BJ) gave no saddle here that could be followed down to both sides, so for this barrier the structures and vibrations of the saddle and the reactants are ωB97M-V's. The saddle lies below the separate reactants, which first bind to each other. ", "ωB97M-V": -43.3, "PBE0-D3(BJ)": -44.0, "r²SCAN-D4": -52.6, "ωB97M(2)": -42.1, "CCSD(T)": -39.7}, {"member": "Si(NMe2)4", "ωB97M-V": 29.3, "PBE0-D3(BJ)": 33.3, "r²SCAN-D4": 22.3, "ωB97M(2)": 30.5, "CCSD(T)": 35.8}, {"member": "Ge(NMe2)4", "note": "The saddle lies below the separate reactants, which first bind to each other.", "ωB97M-V": -3.7, "PBE0-D3(BJ)": -2.8, "r²SCAN-D4": -14.4, "ωB97M(2)": -1.4, "CCSD(T)": 6.6}, {"member": "Sn(NMe2)4", "note": "The saddle lies below the separate reactants, which first bind to each other.", "ωB97M-V": -55.1, "PBE0-D3(BJ)": -59.1, "r²SCAN-D4": -68.4, "ωB97M(2)": -52.7, "CCSD(T)": -48.4}], "agreement": {"margin": 4.0, "all methods": {"on_each_member's_sign": {"agree": 6, "disagree": 1}, "on_each_pair's_order": {"agree": 19, "disagree": 0, "too_close_to_tell": 2}}, "PBE0-D3(BJ) against ωB97M-V": {"on_each_member's_sign": {"agree": 6, "disagree": 0, "too_close_to_tell": 1}, "on_each_pair's_order": {"agree": 20, "disagree": 0, "too_close_to_tell": 1}, "mean_difference": -1.86, "mean_absolute_difference_as_percent_of_the_mean_size": 8.9, "mean_absolute_difference_in_changes_between_members_as_percent_of_their_mean_size": 11.2}, "r²SCAN-D4 against ωB97M-V": {"on_each_member's_sign": {"agree": 6, "disagree": 0, "too_close_to_tell": 1}, "on_each_pair's_order": {"agree": 20, "disagree": 0, "too_close_to_tell": 1}, "mean_difference": -10.9, "mean_absolute_difference_as_percent_of_the_mean_size": 29.9, "mean_absolute_difference_in_changes_between_members_as_percent_of_their_mean_size": 8.0}, "ωB97M(2) against ωB97M-V": {"on_each_member's_sign": {"agree": 6, "disagree": 0, "too_close_to_tell": 1}, "on_each_pair's_order": {"agree": 19, "disagree": 0, "too_close_to_tell": 2}, "mean_difference": 0.729, "mean_absolute_difference_as_percent_of_the_mean_size": 4.7, "mean_absolute_difference_in_changes_between_members_as_percent_of_their_mean_size": 5.8}, "CCSD(T) against ωB97M-V": {"on_each_member's_sign": {"agree": 5, "disagree": 0, "too_close_to_tell": 1}, "on_each_pair's_order": {"agree": 13, "disagree": 0, "too_close_to_tell": 2}, "mean_difference": 5.4, "mean_absolute_difference_as_percent_of_the_mean_size": 14.7, "mean_absolute_difference_in_changes_between_members_as_percent_of_their_mean_size": 9.4}}}]}